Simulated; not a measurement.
{"formula": "Sr4GeP4", "space_group": "P-43n", "property": "refractive index and optical absorption", "method": {"name": "r²SCAN+rVV10 by independent particles, moved to HSE06's gap, without excitons, local fields, phonons or spin–orbit coupling", "program": "dft", "known_error": "In our tests on 54 crystals with direct gaps over 1.2 eV, it missed the refractive index measured below the gap by 3% on average, while Abbe numbers were about a quarter too high, and absorption near the edge was often only half the measured."}, "notes": ["The onsets share the error of HSE06's gap. In our tests on 150 semiconductors to which it gave 1 to 4 eV, HSE06 missed the measured gap by 0.3 eV on average, and was up to about 1 eV too narrow in ionic ones.", "The remaining notes are on the crystal's structure and ground state.", "The gap in r²SCAN+rVV10 is typically 20 to 30% too narrow, by our tests."], "caution": "Some of these results are doubtful; see the notes after them.", "values": {"refractive_index_at_long_wavelengths": 2.75, "electronic_permittivity": 7.59, "refractive_index_at_589_nm": 3.33, "abbe_number": null, "onset_of_direct_absorption_at_1_per_μm_eV": 1.98, "onset_above_band_gap_eV": 0.23, "onset_of_direct_absorption_at_10_per_μm_eV": 2.37, "direct_absorption_at_589_nm_per_μm": 2.8, "efficiency_of_an_ideal_solar_cell_0.5_μm_thick_by_direct_absorption_percent": 20.8}, "structure": {"cell": {"a": 12.484}, "sites": [["Sr", "8e", 0.145, 0.145, 0.145], ["Sr", "24i", 0.096, 0.3553, 0.8674], ["Ge", "2a", 0, 0, 0], ["Ge", "6c", 0.25, 0.5, 0], ["P", "8e", 0.3915, 0.3915, 0.3915], ["P", "24i", 0.1067, 0.3524, 0.6173]], "relaxed_in": "r²SCAN+rVV10", "starting_structure": "a calculated one from the Materials Project"}, "ground_state": {"method": "r²SCAN+rVV10", "program": "dft", "energy_above_hull_meV_per_atom": 0, "magnetic_order": "none"}, "notes_on_the_results": {"notes": ["Every transition is moved up by 0.44 eV, which makes the least direct gap 1.75 eV, as in HSE06. That is also its band gap.", "The transition across r²SCAN+rVV10's least direct gap, at Γ, is forbidden or nearly so: its Kane energy 2|p|²/m is under 0.01 eV. The first transition at that point whose mean Kane energy is 1 eV or more lies 0.64 eV higher.", "Up to 9 eV, the mean ε₂, smoothed, has peaks of 8.5 at 3.5 eV and 9.6 at 4.9 eV.", "Light of 589 nm lies above the direct gap, so the index there is the real part of a complex one, which we haven't tested and which can change fast with the wavelength. The index rises by 0.2070 from 656 to 486 nm, for an Abbe number of 11.3, which doesn't count, since the crystal absorbs at or near those wavelengths.", "Sunlight (AM1.5G) offers 21.2 mA/cm² above the band gap of 1.75 eV, of which a film 500 nm thick on a mirror, with no reflection at its front, absorbs 15.7. With only the radiative loss of a perfect absorber with that gap, a film's efficiency would be 20.8%."]}, "run_times": {"this_property": ["HSE06 single point (72 atoms, 4 k-points): 35 s on 32 vCPUs (AMD EPYC).", "r²SCAN+rVV10 single point with independent-particle optics (72 atoms, 3×3×3 k-mesh, 505 empty bands): 24 min on 32 vCPUs (AMD EPYC).", "r²SCAN+rVV10 single point with independent-particle optics (72 atoms, 3×3×3 k-mesh, 1 k-point for the optics, 268 empty bands): 2.6 min on 16 vCPUs (AMD EPYC).", "Together these used 14 vCPU-hours."]}}